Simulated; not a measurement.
{"property": "capture of carriers at a defect's level", "host": "bulk 2H-WSe₂", "formula": "WSe2", "space_group": "P6_3/mmc", "defect": "a vacancy of W", "symbol": "v_W", "level": "(-2/-3)", "series": ["Capture at the levels of v_W in bulk 2H-WSe₂", "Capture at the (-2/-3) level of v_W in bulk 2H-WSe₂, alone and with a neighbouring defect", "Capture at the (-2/-3) level of defects on a site of W in bulk 2H-WSe₂", "Capture at the (-2/-3) level of a vacancy on a cation's site, in several hosts"], "method": "Every value is calculated by DFT, and not measured, in our plane-wave PAW DFT code. Each is under its method's name: the screened hybrid HSE06; DD-r²SCAN, which is r²SCAN with a share of 1/ε∞ = 0.084 of unscreened exact exchange; the middle-range hybrid HISS; or plain r²SCAN, whose gap is too narrow. The cell has 120 sites, on the measured lattice (Schutte et al., Journal of Solid State Chemistry, 1987, doi:10.1016/0022-4596(87)90057-0), with one mean-value k-point and smooth cutoffs centred on 330 eV (HSE06, DD-r²SCAN, HISS and r²SCAN). The defect's runs and the band edges take large frozen cores for Se. Each charge's start came from a search of many sites, shapes and spins in r²SCAN and HSE06, on an earlier build. HSE06 relaxed those starts. To find two states that a downhill path joins, one charge's structure is then given the other charge and relaxed. Each method relaxed both states at those spins, and followed each along the line through the minima, with closed shells kept unpolarised. Lower electronic states were searched for at both minima's structures, and not at the other points. The points take a looser SCF tolerance than the default, which moved a test's energy by under 0.2 meV. Where the carrier leaves its orbital on the defect, the difference of the two curves is extended as a straight line. Levels have Kumagai and Oba's correction (Phys. Rev. B 89, 195205), and count from that method's own band edges. The ions beyond the cell are added, as a second vibration that a point charge displaces, to the relaxation energies, Huang–Rhys factors, light, barriers and cross-sections. Cross-sections follow Alkauskas, Yan and Van de Walle (Phys. Rev. B 90, 075202), on each method's anharmonic curves. All take HSE06's electron–phonon coupling with the bands within 26 meV of the edge, uncorrected for the cell's charge, and a point charge's Sommerfeld factor at HSE06's harmonic mean mass. That analysis is by our own code. There is no spin–orbit coupling, dispersion term, vibrational entropy or narrowing of the gap by vibrations.", "lab_check": {"result": "This kind missed most of the marks that were set before it was compared with measurements. Only its levels passed. The figures are HSE06's, mostly for Si, Ge and GaN, and no gate oxide or silicon nitride was checked.", "levels": "Passed in HSE06 and DD-r²SCAN, and missed in the other two. 55 of 57 were found, and missed by 0.13 eV on average (10% of the gap), and by up to 0.67. DD-r²SCAN's missed by 0.13, HISS's by 0.18 and r²SCAN's by 0.28. Differences within a host missed by 0.14 eV, which is 90% of their mean size, though those over 0.2 eV had the right sign in 93% of pairs. The only three in oxides (Ga₂O₃ and ZnO) were all about 0.4 eV too shallow (34 to 71% of their depth). HSE06's gaps of GaN and AlN are 8% too narrow, and the other hybrids' 5 to 16% too wide. Oxides' gaps may be further off.", "relaxation_energies": "Missed. 20 were too large by 0.17 eV on average (53% of the measured mean), as an offset and not a factor, and the other hybrids' were larger still. In GaN about 0.07 eV of that comes from how the measured ones are defined. Changes within a host were good to 28%, and those over 0.1 eV had the right sign in 96% of pairs. Ten phonon energies were 37% too low, largely as they leave out the ions beyond the cell.", "light": "Missed. All 16 energies were too low, by 0.45 eV on average (17%; DD-r²SCAN's missed by 12% and HISS's by 11%) and by up to 1.3 in ZnO, though changes over 0.2 eV within a host all had the right sign. Ten widths in GaN were within 11% on average, but their order was unreliable.", "cross_sections": "Missed badly. 30 of 44 got a value. The 16 that release under three times their relaxation energy were off by a median factor of 10, and by up to 10⁵. The other 14 were off by a median factor of about 6,000, and by up to 10¹⁰ or more, nearly all too low, as were all 7 at attractive centres.", "barriers": "Missed. The cross-sections' own had a value for only 11, which missed by 0.02 eV on average, or as much as their size. Of the 16 classical barriers on the curves, 8 were under 0.1 eV, and the rest were 0.12 to 2.3 eV. So a high barrier or a small cross-section here doesn't show that the real capture is slow."}, "known_error": "A random sample, of 69 levels of 25 defects, was repeated in HSE06 in a cell about twice as large, at one k-point. In gaps over 2 eV the levels moved by 0.3% of the gap on average, the relaxation energies by 1.5% of their mean and the barriers by 5% of theirs. In narrower gaps those were 1.3%, 7% and 27%, the last mostly in a few cases. Cross-sections typically moved under twofold, but at worst by over 10⁵ (in Ge). By the later, fuller set of those repeats, about one in nine distances between the minima, and one in seven Huang–Rhys factors, moved by 10% or more. Searching 26 crossings in all coordinates changed their barriers by about 20% of their mean, and lowered 5 by over 0.1 eV. In a small cell, VASP's HSE06 repeated 172 sums of the two relaxation energies to 0.3% of their mean in the wider gaps, and to 0.5% in the narrower. In one more it ended in another electronic state, and was 55% higher. A barrier that rests on an extended curve is rough. Searching 61 defects again, with three times the random moves, found a lower state at 7 of their 183 stable charges (4%).", "definitions": "Q is the mass-weighted distance along the straight line from the higher charge's minimum (x = 0) to the lower's (x = 1). A charge's relaxation energy is its energy at the other's structure above its own minimum. Its phonon energy is from the cell's curvature along Q about that minimum, and its Huang–Rhys factor counts the phonons in its relaxation. A barrier on the curves is the least classical energy at which the two states meet, with the carrier at its band's edge. Tunnelling or a crossing off the line can make a real activation energy far lower, and a repulsive centre's field adds to it. Marcus's is (released − λ)²/4λ, for the mean relaxation energy λ, where the two are within twofold. A capture is inverted if it releases more than the final charge's relaxation energy. Light's energies are vertical ones, between the level and that band's edge. They're given where they lie in the gap and both charges keep the carrier on the defect, and don't show that it glows. A width is at half height, for a Gaussian. It takes one vibration along the line for all those in the cell, and so is narrower than they would give wherever soft and stiff ones both take part. A cross-section is for direct capture by many phonons alone, into one final structure, and is the coefficient over √(3kT/m), with the density-of-states mass. It leaves out capture through excited or hydrogen-like states, other vibrations, Auger capture and light, so a real one can be far larger. The carrier is taken to be in its band, though many oxides trap holes by themselves. A host's atom between the sites, with an empty site beside it, has sometimes just swung aside by about 1 Å, with its bonds whole. A small v is a vacancy.", "notes_with_values_in_HSE06_unless_they_name_another_method": ["Some of these results are doubtful; see the notes after them."], "band_gap_eV": {"HSE06": 1.44, "DD-r²SCAN": 1.45, "HISS": 1.54, "r²SCAN": 1.08}, "distance_between_the_minima_u½Å": {"HSE06": 2.33, "DD-r²SCAN": 2.02, "HISS": 2.07, "r²SCAN": 1.99}, "longest_move_of_an_atom_Å": {"HSE06": 0.08, "DD-r²SCAN": 0.07, "HISS": 0.06, "r²SCAN": 0.07}, "states": [{"charge": -2, "net_spin_μB": 2, "structure_in_HSE06": "A 6-fold site of W is empty.", "relaxation_energy_eV": {"HSE06": 0.08, "DD-r²SCAN": 0.07, "HISS": 0.03, "r²SCAN": 0.07}, "phonon_energy_meV": {"HSE06": 11, "DD-r²SCAN": 11, "HISS": 12, "r²SCAN": 11}, "Huang_Rhys_factor": {"HSE06": 6.8, "DD-r²SCAN": 5.9, "HISS": 2.9, "r²SCAN": 5.8}}, {"charge": -3, "net_spin_μB": 1, "structure_in_HSE06": "A 6-fold site of W is empty.", "relaxation_energy_eV": {"HSE06": 0.04, "DD-r²SCAN": 0.05, "HISS": 0.07, "r²SCAN": 0.06}, "phonon_energy_meV": {"HSE06": 10, "DD-r²SCAN": 11, "HISS": 11, "r²SCAN": 11}, "Huang_Rhys_factor": {"HSE06": 3.8, "DD-r²SCAN": 4.2, "HISS": 6.0, "r²SCAN": 5.0}}], "agreement_between_methods": {"the_level_lies": {"in the gap's upper half": "HSE06, DD-r²SCAN and HISS", "outside the gap": "r²SCAN"}, "the_lower_barrier_on_the_curves_is": {"the electron's": "HSE06, DD-r²SCAN, HISS and r²SCAN"}, "the_electron's_capture_is": {"inverted": "HSE06, DD-r²SCAN and HISS", "not inverted": "r²SCAN"}, "the_hole's_capture_is": {"inverted": "HSE06, DD-r²SCAN, HISS and r²SCAN"}, "range_of_λ_among_the_hybrids_as_percent_of_its_mean": 11}, "atoms_in_HSE06": {"orbital_that_takes_the_carrier": "By Löwdin's projections at x = 0.5 and one k-point, which can make like atoms differ, it has 24% on W1 (mostly d), 16% on W3 (mostly d), 12% on W2 (mostly d), 9% on W4 (mostly d) and 5% on Se2 (mostly p), and 5% on the half of the atoms that is furthest from the defect.", "bonds_and_near_distances_that_change_most_Å_from_-2_to_-3": ["Se4–Se5 4.753 → 4.654", "Se6–Se5 4.814 → 4.735", "Se3–Se5 3.378 → 3.318", "Se3–W1 2.498 → 2.471", "W4–Se7 2.532 → 2.509", "Se3–W2 2.482 → 2.503", "W4–Se8 2.525 → 2.505", "Se8–W2 2.524 → 2.506", "Se4–W1 2.484 → 2.466"], "shortest_distances_between_a_vacancy's_neighbours_Å": ["Se–Se 3.25 → 3.23 (3.33 in the perfect crystal)", "Se–Se 3.25 → 3.24 (3.33 in the perfect crystal)", "Se–Se 3.27 → 3.23 (3.33 in the perfect crystal)", "Se–Se 3.33 → 3.29 (3.28 in the perfect crystal)", "Se–Se 3.38 → 3.32 (3.28 in the perfect crystal)", "Se–Se 3.33 → 3.37 (3.28 in the perfect crystal)"], "columns": "atom | place at x = 0, in Å from the defect's middle | move to x = 1, in Å | moments at x = 0 and 1, in μB | Bader charges likewise", "nearest_atoms": ["Se1 | 0.00 -1.90 -1.57 | 0.00 0.02 -0.02 | 0.02 0.10 | -0.55 -0.58", "Se2 | 1.67 0.97 1.58 | 0.04 0.01 0.02 | 0.03 -0.08 | -0.56 -0.57", "Se3 | -1.66 0.96 1.62 | 0.00 -0.01 -0.01 | 0.07 0.08 | -0.58 -0.59", "Se4 | -1.67 0.97 -1.65 | 0.01 -0.02 0.03 | 0.07 0.08 | -0.58 -0.59", "Se5 | 0.00 -1.99 1.68 | 0.00 0.06 -0.04 | 0.02 0.07 | -0.58 -0.60", "Se6 | 1.73 1.01 -1.67 | 0.01 -0.01 0.02 | 0.02 -0.06 | -0.58 -0.59", "W1 | -1.69 2.84 -0.01 | -0.05 -0.03 0.01 | 0.25 -0.16 | 1.25 1.24", "W2 | -3.31 0.05 0.01 | 0.00 -0.06 0.00 | 0.24 0.16 | 1.25 1.20", "W3 | 1.58 -2.92 0.01 | -0.01 0.00 -0.01 | 0.16 -0.18 | 1.26 1.24", "W4 | -1.61 -2.92 0.02 | -0.04 0.06 -0.01 | 0.36 0.13 | 1.23 1.20", "W5 | 1.73 2.88 -0.02 | 0.04 -0.01 0.01 | 0.35 0.35 | 1.23 1.23", "Se7 | -3.23 -1.87 -1.62 | -0.03 -0.01 -0.03 | 0.01 0.01 | -0.61 -0.62", "Se8 | -3.24 -1.87 1.64 | -0.03 -0.02 0.02 | 0.01 0.01 | -0.61 -0.62"]}, "curves_in_HSE06": {"columns": "x | Q in u½Å | the cell's energy in eV above its own minimum, of v_W(-2) | of v_W(-3). Brackets mark a point that the curve leaves out, as one charge's electrons are changing their state there or before it, and a dash one that wasn't obtained.", "points": ["-5.18 | -12.06 | 2.399 | –", "-3.92 | -9.14 | 1.421 | –", "-2.70 | -6.28 | 0.631 | –", "-1.32 | -3.08 | 0.143 | (0.077)", "0.00 | 0.00 | 0.000 | 0.037", "0.25 | 0.58 | 0.005 | 0.028", "0.50 | 1.16 | 0.020 | 0.015", "0.75 | 1.75 | 0.044 | 0.004", "1.00 | 2.33 | 0.075 | 0.000", "2.50 | 5.82 | (0.318) | 0.161", "3.80 | 8.86 | – | 0.651", "4.94 | 11.51 | – | 1.426", "6.12 | 14.25 | – | 2.626"]}, "host_crystal": {"primitive_cell_Å": ["3.2820 0.0000 0.0000", "-1.6410 2.8423 0.0000", "0.0000 0.0000 12.9600"], "supercell_matrix": [[0, -4, 0], [1, 0, 1], [-5, -3, 0]], "nearest_image_Å": 13.1, "means_over_directions_in_r²SCAN": {"optical_permittivity": 11.97, "static_permittivity": 12.1, "mean_longitudinal_optical_phonon_meV": 32}, "masses_of_one_band_and_valley_in_HSE06": {"electron": {"density_of_states": 0.44, "harmonic_mean": 0.44}, "hole": {"density_of_states": 0.75, "harmonic_mean": 0.74}}}, "notes_on_the_results": {"notes_with_values_in_HSE06_unless_they_name_another_method": ["In the search for starts v_W(-2) had another spin within 0.1 eV, so its spin is undecided.", "In the search for starts v_W(-3) had another spin within 0.1 eV, so its spin is undecided.", "In DD-r²SCAN the carrier changes its orbital on the defect between the minima. The curves keep to one orbital, so barriers beyond that change are less sure.", "In r²SCAN the level lies outside the gap, so one of the two charges would give up its carrier to a band."]}, "run_times": ["HSE06 relaxation and search for lower electronic states in our DFT code, 3 runs (119 atoms): 36 to 77 s each on one H100.", "HSE06 in our DFT code: both charges' relaxations, the points of both curves, and the searches for lower electronic states (119 atoms): 196 s on one H100.", "HSE06 relaxation of the perfect supercell, and band edges in the primitive cell, in our DFT code (120 atoms): 12 s on one H100.", "HSE06 electron–phonon couplings with the band edges in our DFT code (119 atoms): 165 s on one H100.", "DD-r²SCAN in our DFT code: both charges' relaxations, the points of both curves, and the searches for lower electronic states (119 atoms): 204 s on one H100.", "DD-r²SCAN relaxation of the perfect supercell, and band edges in the primitive cell, in our DFT code (120 atoms): 13 s on one H100.", "HISS in our DFT code: both charges' relaxations, the points of both curves, and the searches for lower electronic states (119 atoms): 279 s on one H100.", "HISS relaxation of the perfect supercell, and band edges in the primitive cell, in our DFT code (120 atoms): 25 s on one H100.", "r²SCAN in our DFT code: both charges' relaxations, the points of both curves, and the searches for lower electronic states (119 atoms): 1,744 s on 32 vCPUs (Intel Xeon).", "r²SCAN relaxation of the perfect supercell, and band edges in the primitive cell, in our DFT code (120 atoms): 15 s on 32 vCPUs (AMD EPYC 9755)."]}